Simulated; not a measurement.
{"formula": "RbNpS3", "space_group": "Pm-3m", "property": "orbital make-up of the electronic states", "method": {"name": "r²SCAN+rVV10, with Löwdin's projections of the states", "program": "our DFT code", "known_error": "In our tests on 61 crystals, our DFT code and VASP agreed within 0.05 eV on a centre and 1 point on a share nine times in ten, but another choice of orbitals often changes a share by 10 to 60% of itself, and typically moves a centre by 0.1 eV, or by 0.3 for an early metal's d and 0.7 for a metal's p."}, "notes": ["Our DFT code projects the states on free atoms' orbitals, made orthogonal by Löwdin's method, and our own script averages over energy, so counts and shares are approximate.", "A shell's centre is the mean energy of the middle 80% of its filled states, over all its element's atoms, and its marks are the means around their 10% and 90% points. Its count includes its share of the bonds, so a formally empty shell has one too.", "Energies are from the Fermi level, and states are counted down to −12 eV, or −17 for Rb 4p, Np 6d and S 3p. A shell may have gaps between its marks, so its centre is a mean and needn't be a level. Weight in a distant band can pull a mark far out, and the centre too.", "In reality the 5f states of Np are much changed by spin–orbit coupling and by correlation, which are left out, so their figures are only a rough guide.", "Densities of states are of both spins, and are converged to about 5%, except beside narrow peaks and in dips. Those at the Fermi level are averaged over about 0.1 eV, so beside a steep edge they take in its tail.", "The empty d shell of Rb isn't projected on, though those of Ca, Sr and Ba are. So the other atoms' figures take in part of that weight, and can read up to about a fifth higher than they would beside one of those three.", "The rest of the states lies in shells that aren't named, such as most elements' outer s, or in no orbital, as between the atoms. Most metals' empty p shells aren't projected on, so their neighbours' counts and shares take in part of that weight.", "The d shell of Np is wide enough to take in part of the neighbours' states, so its weight in the filled states and at the Fermi level can be too high.", "These states are calculated without spin–orbit coupling, which would split Rb 4p.", "The remaining notes are on the crystal's structure and ground state.", "A partly filled 5f shell has several states in r²SCAN, and a calculation can end in one that is up to 0.1 eV per atom above the lowest, with another gap and another ranking of the magnetic orders.", "The ground state's moments on neptunium are the spins alone, without the orbital moments that spin–orbit coupling brings. The real moments on neptunium, and their order, may be quite different, or they may vanish.", "r²SCAN puts the filled 5f levels of neptunium too high and the empty ones too low, which can close a gap, and then makes its magnetic order unreliable.", "r²SCAN+rVV10 can give a metal moments that are too large, or that the real one lacks, and can choose the wrong order."], "structure": {"cell": {"a": 5.187}, "sites": [["Rb", "1a", 0, 0, 0], ["Np", "1b", 0.5, 0.5, 0.5], ["S", "3c", 0, 0.5, 0.5]], "relaxed_in": "r²SCAN+rVV10", "starting_structure": "a calculated one from the Alexandria database"}, "values": {"filled_shells": {"Rb 4p": {"electrons_per_atom": 6.0, "centre_eV": -10.36, "lower_mark_eV": -10.4, "upper_mark_eV": -10.3}, "Np 6d": {"electrons_per_atom": 2.6, "centre_eV": null, "lower_mark_eV": null, "upper_mark_eV": -2.0}, "Np 5f": {"electrons_per_atom": 4.0, "centre_eV": -1.28, "lower_mark_eV": -2.4, "upper_mark_eV": -0.4}, "S 3p": {"electrons_per_atom": 4.4, "centre_eV": -2.27, "lower_mark_eV": -3.6, "upper_mark_eV": -1.0}}, "states_at_the_fermi_level_per_eV_per_atom": null, "mean_states_per_eV_per_atom_in_ranges_from_the_fermi_level": {"−1.5 to 0 eV": 0.67, "−0.3 to 0 eV": 0.16, "0 to 0.3 eV": 0.66, "0 to 1.5 eV": 0.69}, "shares_at_the_fermi_level_percent": {"S 3p": 69, "Np 5f": 29, "Np 6d": 1, "the rest": 1}, "states_at_the_fermi_level_per_eV_per_atom_of_its_element": null}, "ground_state": {"method": "r²SCAN+rVV10", "program": "our DFT code", "energy_above_hull_meV_per_atom": null, "magnetic_order": "ferromagnetic", "kind_of_order_is_decided_in_this_method": null}, "notes_on_the_results": {"notes": ["Part of Np 6d lies far down, among the s bands, which pull its lower mark down to −12.2 eV, and can pull its centre too, which comes out at −4.63 eV, so neither is given as a value.", "No value is given for the states at the Fermi level, since the states vary too steeply with energy there for an average to describe them.", "Within 1.5 eV of the Fermi level the density of states, per eV and atom and averaged over about 0.1 eV, is highest (1.60) at +1.15 eV. Within 1.5 eV of the Fermi level it is lowest (0.035) at +0.40 eV.", "The remaining notes are on the crystal's structure and ground state.", "The f electrons can settle in several states here, and a plain start needn't reach the lowest. So after a first relaxation and search of the magnetic orders, our DFT code searched for it, on coarse settings and with no symmetry imposed. The r²SCAN+rVV10 structure and order were then found again, starting from that search's orbitals. A lower state may still exist, as in a larger cell. The crystal isn't compared with competing phases, since their orbitals weren't searched in that way. The ground state wasn't run with spin–orbit coupling."]}, "run_times": {"this_property": ["Our DFT code, r²SCAN+rVV10 single point with density of states (5 atoms, 7×7×7 k-mesh, 13×13×13 k-mesh for the density of states, spin-polarised): 7.4 min on 4 vCPUs (Intel Xeon)."]}}